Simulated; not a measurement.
{"molecule": "SnH3Me", "what": "The cross section and rate for the ionisation of trihydrido(methyl)tin by electrons, with its polarisability, in the gas", "formula": "CH6Sn", "ligands": {"Me": "methyl"}, "about": "Each species is calculated as one molecule in vacuum, in its lowest form found. Molecules are chosen to fill series, and some have never been made.", "series": ["The ions of MH3Me, in the gas", "The ions of SnMeX3, in the gas", "The ions of SnH3X, in the gas", "The ions of SnHₙMe, in the gas", "The ions of SnH₄₋ₙMeₙ, in the gas"], "method": {"structure": "The lowest form found of the neutral, a singlet, from starts that the learned potential OrbMol-v2 proposed. It was relaxed in ωB97X-D3(BJ), in PySCF.", "cross_section": "The binary-encounter-Bethe (BEB) model of Kim and Rudd (Phys. Rev. A 50, 3954), a formula with no fitted constant, on the binding and kinetic energies of Hartree–Fock orbitals from PySCF 2.15.1. Those are in def2-TZVP. The level with the largest share (96%) of the orbital that ωB97X-D3(BJ)'s ion lacks is moved to ωB97M-V's vertical ionisation energy, as is any that lies above that, and the others keep Hartree–Fock's energies, which are often too deep. The rates depend strongly on those levels, so they're rougher than the peak. It's the total over all the ions that a collision gives, but leaves out excitation followed by autoionisation. Orbitals of like energies are listed together. Atoms beyond Ne have that basis uncontracted, and SBKJC core potentials, after Huo and Kim (Chem. Phys. Lett. 319, 576). Ionisation from those cores is left out.", "on_G₀W₀'s_levels": "The same sum, on ωB97X-D3(BJ)'s orbitals in that basis, with their binding energies from PySCF's G₀W₀ (density-fitted, by analytic continuation), and with no level moved. Each estimates a band of the photoelectron spectrum, without spin–orbit coupling, though beyond about 20 eV a real band often breaks up into satellites. Levels that DFT puts deeper than 40 eV only keep DFT's energies, and are marked so. A level's make-up is Löwdin's, in the free atoms' orbitals.", "dipole_and_polarisability": "ωB97M-V without its VV10 term, in PySCF, with all electrons in x2c-TZVPPall and diffuse functions. The polarisability is the electronic part alone, from the dipole in small static fields."}, "checks_against_measurements": ["On 13 measured peak cross sections of main-group molecules (etchants, CO2 and halides of Si, Ga, Ge and Sn), BEB on Hartree–Fock's levels is off by a mean of 1.54 Å² (20.6%), and it misses the limits that were set beforehand (20% in values, 50% in their differences, and 85% of those with the right sign). Its mean signed error is -9.8%, and its largest is 3.71 Å². Its differences between related molecules are 38% off, and 10 of the 11 that are clearly not zero have the right sign. On those 13, BEB on G₀W₀'s levels is off by 22.7%, and misses the limits too. On 7 more (alcohols, oxides of nitrogen and C2H2), which are too few to judge, the two are off by 12.5% and 20.6%, or 16.1% and 19.5% with a rough value for SiMe4.", "The rates, and the cross sections away from the peak, aren't checked.", "On 240 measured photoelectron bands up to 20 eV, of 50 small closed-shell molecules with no metal (matched in order), G₀W₀ is off by a mean of 0.24 eV (1.6%) and at most 1.0 eV, which passes the limit of 3% that was set beforehand. On 58 measured first bands of closed shells, many with heavy atoms, G₀W₀ is off by a mean of 0.15 eV (1.3%) and at most 0.5 eV, which passes the limit of 3% that was set beforehand. Radicals' aren't checked.", "On 16 measured polarisabilities (of hydrides, halides, three metallocenes and OsO4), ωB97M-V is off by a mean of 0.31 Å³ (3.6%), which passes the limit of 6% that was set beforehand, as do its trends. It had no case like this one, so this counts as unchecked."], "vertical_ionisation_energy_eV": {"ωB97M-V": 10.63, "PBE0-D3(BJ)": 10.5, "r²SCAN-D4": 10.41, "B2GP-PLYP-D3(BJ)": 10.58, "CCSD(T)": 10.66}, "Hartree–Fock_orbitals_[binding_eV,kinetic_eV,electrons]": [[11.3, 21.9, 2, "moved to the ionisation energy"], [11.9, 13.0, 4], [15.2, 24.8, 4], [17.9, 10.2, 2], [25.4, 31.6, 2], [305.2, 435.9, 2]], "BEB_cross_section_Å²": {"12 eV": 0.206, "15 eV": 1.39, "20 eV": 3.54, "30 eV": 6.3, "50 eV": 8.07, "70 eV": 8.17, "100 eV": 7.63, "200 eV": 5.69, "500 eV": 3.18, "1000 eV": 1.89}, "its_peak": {"eV": 62, "Å²": 8.21}, "BEB_rate_coefficient_for_Maxwellian_electrons_m³_per_s": {"kT = 2 eV": {"value": 2e-16, "with_the_methods'_highest_and_lowest_ionisation_energies": [1.9e-16, 2.1e-16]}, "kT = 3 eV": {"value": 1.8e-15, "with_the_methods'_highest_and_lowest_ionisation_energies": [1.8e-15, 1.9e-15]}, "kT = 5 eV": {"value": 1.2e-14, "with_the_methods'_highest_and_lowest_ionisation_energies": [1.2e-14, 1.3e-14]}, "kT = 10 eV": {"value": 6.3e-14, "with_the_methods'_highest_and_lowest_ionisation_energies": [6.2e-14, 6.4e-14]}}, "on_G₀W₀'s_levels": {"G₀W₀_levels_[binding_eV,kinetic_eV,electrons,make-up]": [[10.9, 22.5, 2, "57% C 2p, 22% Sn 5p"], [11.6, 13.5, 4, "64% H 1s, 32% Sn 5p"], [14.4, 25.0, 4, "57% C 2p, 37% H 1s"], [16.8, 10.6, 2, "46% Sn 5s, 39% H 1s"], [22.5, 32.0, 2, "51% C 2s, 39% H 1s"], [279.3, 435.5, 2, "99% C 1s", "DFT's"]], "BEB_cross_section_Å²": {"12 eV": 0.249, "15 eV": 1.53, "20 eV": 3.86, "30 eV": 6.77, "50 eV": 8.56, "70 eV": 8.63, "100 eV": 8.03, "200 eV": 5.97, "500 eV": 3.33, "1000 eV": 1.97}, "its_peak": {"eV": 60, "Å²": 8.69}, "BEB_rate_coefficient_for_Maxwellian_electrons_m³_per_s": {"kT = 2 eV": 2.1e-16, "kT = 3 eV": 1.9e-15, "kT = 5 eV": 1.3e-14, "kT = 10 eV": 6.7e-14}, "agreement": "Its first level, at 10.90 eV, is 2% above ωB97M-V's vertical ionisation energy without its spin–orbit shift. Its peak is 6% above that on Hartree–Fock's levels, and its rate at kT = 3 eV is 8% above theirs."}, "in_ωB97M-V": {"dipole_moment_D": 0.74, "mean_polarisability_Å³": 8.34}, "atoms_in_ωB97X-D3(BJ)_Å": "Sn 0.000 0.000 0.000; H -1.466 -0.793 -0.359; H 0.670 -0.691 1.407; H 1.083 -0.232 -1.296; C -0.346 2.082 0.304; H -1.040 2.231 1.132; H 0.591 2.590 0.535; H -0.773 2.525 -0.597", "run_times": ["ωB97X-D3(BJ) relaxations of a neutral species, with its vibrations, and its single points in four functionals and with spin–orbit coupling, and its ions at that structure, its Hartree–Fock orbitals and its dipole in small fields, in PySCF (8 atoms): 161 s on 4 vCPUs (AMD EPYC).", "ωB97X-D3(BJ) single points of a neutral and its cation, with the neutral's Hartree–Fock orbitals and G0W0 levels, in PySCF (8 atoms): 26 s on 4 vCPUs (Intel Xeon)."]}